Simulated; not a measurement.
{"formula": "CoNb4Se8", "space_group": "P6_3/mmc", "property": "altermagnetism and spin splitting", "method": {"name": "r²SCAN", "program": "dft", "known_error": "Its classing of a given order agreed with a second analysis for all 137 antiferromagnets in our tests, and r²SCAN overstated the largest splitting by 40% in the one metal that we set against photoemission (Yang et al., arXiv:2405.12575)."}, "notes": ["In the calculated order, spins are opposed in all of the Co–Co pairs at 6.31 Å and in none at 6.98 Å. The real crystal's pattern can be another.", "The remaining notes are on the crystal's structure and ground state.", "Without a U, r²SCAN can turn an insulating sulfide or selenide with moments into a metal, as r²SCAN did GaV₄S₈ in our tests, though most such metals had no gap in HSE06 either.", "r²SCAN can give a metal moments that are too large, or that the real one lacks, and can choose the wrong order."], "values": {"is_altermagnet": true, "largest_spin_moment_within_a_sphere_μB": 2.09, "wave_type": "g", "mean_splitting_in_the_top_1_eV_of_filled_states_eV": 0.019, "mean_splitting_in_the_bottom_1_eV_of_empty_states_eV": 0.014, "largest_splitting_in_those_filled_states_eV": 0.215, "largest_spin_polarisation_of_a_current_percent": 0, "is_clearly_below_other_sorts_of_order": null, "best_other_order_less_best_altermagnet_meV_per_magnetic_atom": 14}, "measured": ["Measured: ordered moment 1.374 μB (2x2 ordered Co-intercalated 2H-NbSe2, for Co, 5.6 K, single crystal neutron diffraction)."], "structure": {"cell": {"a": 6.977, "c": 12.615}, "sites": [["Co", "2a", 0, 0, 0], ["Nb", "2b", 0, 0, 0.25], ["Nb", "6h", 0.4901, 0.9802, 0.25], ["Se", "4f", "1/3", "2/3", 0.1127], ["Se", "12k", 0.1678, 0.3356, 0.6205]], "relaxed_in": "r²SCAN", "starting_structure": "a calculated one from the Materials Project"}, "ground_state": {"method": "r²SCAN", "program": "dft", "energy_above_hull_meV_per_atom": 0, "magnetic_order": "antiferromagnetic"}, "notes_on_the_results": {"notes": ["It is an altermagnet, of g-wave type. No translation or inversion takes one spin's atoms to the other's, but a sixfold screw rotation does. So the two spins' bands are split, with a sign that changes across four surfaces through Γ. Of the orders that were searched, the best that isn't an altermagnet lies 14 meV per Co higher. That compares the best order of each sort on the structure and k-points of the search's rougher runs, and so leaves out what each gains by relaxing. An order that alternates from cell to cell is no altermagnet. For each of the 3 distinct ways to double the cell, the one that is most like this order was also run, with no atom moved from this order's own relaxed structure. The lowest of those, which alternates across the (001) planes, lies 16 meV per Co higher. The energy that is given for the best other order counts the lowest of the doubled cells too.", "The splittings leave out spin–orbit coupling, and are between each band and the same band of the other spin at its k-point. A mean splitting is over a mesh of 251 k-points that is skewed to keep off the planes where symmetry allows no splitting. The largest splitting found in the top 1 eV of the filled states is 0.22 eV, between −0.28 and −0.07 eV from the Fermi level, at a point near k = (0.2, 0, 0.17). Bands are paired in order of energy, which understates a splitting where they cross. By its symmetry, a current is unpolarised in every direction. Here k is in the reciprocal axes of the conventional cell."]}, "run_times": {"this_property": ["r²SCAN single point with band energies (26 atoms, 196 k-points, bands at 125 k-points, spin-polarised): 3.2 min on 16 vCPUs (Intel Xeon).", "r²SCAN single point, 4 runs (spin-polarised): from 46 s (26 atoms, 144 k-points) to 4.5 min (52 atoms, 72 k-points) on 16 vCPUs (Intel Xeon), summing to 10 min.", "Together these used 3.6 vCPU-hours."]}}